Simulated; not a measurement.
{"formula": "BaSrCdSb2", "space_group": "Cmc2_1", "property": "relaxed structure and formation energy", "method": {"name": "r²SCAN+rVV10", "program": "dft"}, "notes": ["A learned potential took the relaxation's first steps, and DFT finished it. No distortion of lower symmetry was looked for, except any that an order of spins or orbitals brings, so the crystal may be unstable against one.", "The values with spin–orbit coupling rest on a further run, with no atom moved. All the others leave it out.", "The hull is built from a list of measured and predicted phases of these elements, in the same method. Most of those were relaxed by a learned potential and then loosely by DFT, which in a few left the potential's cell as it was.", "A label such as Sb1 counts that element's sites, in the structure's order.", "The formation energy is relative to bcc Ba, fcc Sr (ferromagnetic in r²SCAN+rVV10, unlike the real metal; the moments lower that metal by about 8 meV per Sr atom), hcp Cd and rhombohedral Sb.", "Our list of phases has no other structure of this formula, so none was compared.", "Without spin–orbit coupling, a narrow gap in r²SCAN+rVV10 of a compound of Sb, Te, Hg or Tl can be too wide as well as too narrow.", "With spin–orbit coupling a gap in r²SCAN+rVV10 is usually too narrow, so it needn't be nearer the real one than the gap without."], "values": {"formation_energy_eV_per_atom": -1.079, "energy_above_hull_meV_per_atom": 0, "cohesive_energy_eV_per_atom": 3.3, "band_gap_eV": 0.74, "gap_is_direct": false, "least_direct_gap_eV": 0.92, "density_g_per_cm3": 5.51, "volume_Å3_per_atom": 35.0, "magnetic_order": "none", "formation_energy_with_spin_orbit_eV_per_atom": -1.08, "band_gap_with_spin_orbit_eV": 0.57, "least_direct_gap_with_spin_orbit_eV": 0.75, "dimensions_of_bonding": 3, "is_polar": true, "nearest_neighbours_Å": {"Cd–Sb": 2.89, "Sr–Sb": 3.27, "Ba–Sb": 3.46}, "neighbours": {"Ba": "6 Sb (5 at 3.46 to 3.56 and 1 at 4.33 Å), 3 Cd (1 at 3.99 and 2 at 4.18 Å) and 1 Sr at 4.10 Å", "Sr": "5 Sb (1 at 3.27, 2 at 3.34 and 2 at 3.36 Å), 4 Cd (2 at 3.47 and 2 at 3.80 Å), 2 Sr at 3.98 Å and 1 Ba at 4.10 Å [1 more Sb at 4.07 Å]", "Cd": "4 Sb (2 at 2.89, 1 at 2.99 and 1 at 3.03 Å), 4 Sr (2 at 3.47 and 2 at 3.80 Å) and 1 Ba at 3.99 Å", "Sb1": "2 Cd at 2.89 Å (114° apart), 1 Sr at 3.27 Å and 4 Ba (2 at 3.46, 1 at 3.56 and 1 at 4.33 Å) [1 more Sr at 4.07 Å]", "Sb2": "2 Cd at 2.99 and 3.03 Å (119° apart), 4 Sr (2 at 3.34 and 2 at 3.36 Å) and 2 Ba at 3.55 Å"}, "lowest_mixture_of_other_formulas": [{"formula": "Ba2CdSb2", "space_group": "Cmc2_1", "share_of_atoms": 0.5, "formation_energy_eV_per_atom": -1.075, "structure_is_by_analogy": true}, {"formula": "Sr2CdSb2", "space_group": "Cmc2_1", "share_of_atoms": 0.5, "formation_energy_eV_per_atom": -1.027, "structure_is_by_analogy": true}], "energy_above_that_mixture_meV_per_atom": -28}, "structure": {"cell": {"a": 4.838, "b": 18.601, "c": 7.778}, "sites": [["Ba", "4a", 0, 0.2018, 0], ["Sr", "4a", 0, 0.023, 0.3094], ["Cd", "4a", 0, 0.4074, 0.1481], ["Sb", "4a", 0, 0.1669, 0.5499], ["Sb", "4a", 0, 0.4379, 0.5252]], "relaxed_in": "r²SCAN+rVV10", "before_relaxation": {"source": "a calculated one, made by putting other elements into a structure from the Materials Project or the Crystallography Open Database and relaxing it with the learned potential PET-OMat", "space_group": "Cmc2_1", "cell": {"a": 4.904, "b": 18.708, "c": 7.916}, "sites": [["Ba", "4a", 0, 0.2021, 0], ["Sr", "4a", 0, 0.0237, 0.3161], ["Cd", "4a", 0, 0.4082, 0.1547], ["Sb", "4a", 0, 0.1672, 0.5581], ["Sb", "4a", 0, 0.4373, 0.5311]]}}, "notes_on_the_results": {"notes": ["The relaxed crystal is itself among the listed phases, one from OQMD.", "No moments survive from a start with parallel spins.", "The band gap is indirect, from Γ to the zone-boundary point k = (0, 1, 0). The least direct gap lies at Γ. Here k is in the reciprocal axes of the conventional cell."], "on_the_method": {"known_error": "On compounds with a large volume per atom in our tests, it missed measured formation enthalpies by 0.06 eV per atom and volumes by 1.7% on average. Its competing phases and elements may have used any of our builds. Put on one zero, their energies agreed within 0.13 meV per atom in nine of ten, but about one magnetic run in fifty ended in another state."}}, "run_times": {"relaxation_and_ground_state": ["The learned potential PET-MAD, first guess at the structure, which DFT may not use (10 atoms): 10 s on 4 vCPUs (AMD EPYC).", "r²SCAN+rVV10 single point, 4 runs (10 atoms): from 18 s (40 k-points) to 41 s (160 k-points) on 4 vCPUs (Intel Xeon), summing to 2.2 min.", "r²SCAN+rVV10 relaxation (10 atoms, 48 k-points, 7 steps): 19 s on 16 vCPUs (Intel Xeon).", "r²SCAN+rVV10 single point with band energies (10 atoms, 80 k-points, bands at 102 k-points): 20 s on 16 vCPUs (Intel Xeon).", "r²SCAN+rVV10 single point with band energies, 2 runs (10 atoms, 80 k-points): 23 s (bands at 7 k-points) and 34 s (bands at 22 k-points) on 4 vCPUs (Intel Xeon).", "r²SCAN+rVV10+SOC single point with band energies, 2 runs (10 atoms, 40 k-points): 18 s (bands at 10 k-points) and 40 s (with a search for the band edges over many further k-points) on 16 vCPUs (Intel Xeon).", "Together these used 39 vCPU-minutes."]}}